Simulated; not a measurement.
{"formula": "YRu4Sn6", "space_group": "I-42m", "property": "Raman spectrum", "method": {"name": "harmonic modes at Γ, from force constants by perturbation theory in r²SCAN", "program": "The DFT code, with our own scripts for the modes and their symmetries", "known_error": "In our tests on 8 metals, half of 23 measured Raman lines were met within 2.1%, but three were 13 to 15% off."}, "notes": ["The lines' areas aren't calculated.", "The k-points can move a metal's low modes far: in our tests a denser mesh raised one by half in one metal, and made a large imaginary one real in another.", "The values leave out spin–orbit coupling."], "caution": "Some of these results are doubtful; see the notes after them.", "values": {"lines_allowed_by_symmetry": 19, "strongest_line_cm-1": null, "strongest_line_percent_of_area": null, "strongest_line_efficiency_1e-9_per_cm_per_sr": null, "total_efficiency_1e-9_per_cm_per_sr": null, "lines": [{"frequency_cm-1": 69, "symmetry": "E", "kinetic_energy_and_motion": "Y 60%, Sn 29%"}, {"frequency_cm-1": 76, "symmetry": "B2", "kinetic_energy_and_motion": "Y 53%, Sn 35%"}, {"frequency_cm-1": 87, "symmetry": "B1", "kinetic_energy_and_motion": "Sn 97%"}, {"frequency_cm-1": 87, "symmetry": "A1", "kinetic_energy_and_motion": "Sn 80%, Ru 20%"}, {"frequency_cm-1": 99, "symmetry": "E", "kinetic_energy_and_motion": "Sn 98%"}, {"frequency_cm-1": 115, "symmetry": "B2", "kinetic_energy_and_motion": "Sn 78%, Ru 19%"}, {"frequency_cm-1": 121, "symmetry": "E", "kinetic_energy_and_motion": "Sn 69%, Y 18%"}, {"frequency_cm-1": 133, "symmetry": "A1", "kinetic_energy_and_motion": "Sn 57%, Ru 43%"}, {"frequency_cm-1": 134, "symmetry": "B2", "kinetic_energy_and_motion": "Ru 39%, Sn 34%, Y 28%"}, {"frequency_cm-1": 146, "symmetry": "B2", "kinetic_energy_and_motion": "Ru 56%, Sn 35%"}, {"frequency_cm-1": 148, "symmetry": "E", "kinetic_energy_and_motion": "Sn 49%, Ru 38%"}, {"frequency_cm-1": 172, "symmetry": "E", "kinetic_energy_and_motion": "Sn 65%, Ru 35%"}, {"frequency_cm-1": 185, "symmetry": "E", "kinetic_energy_and_motion": "Ru 58%, Sn 40%"}, {"frequency_cm-1": 185, "symmetry": "A1", "kinetic_energy_and_motion": "Ru 65%, Sn 35%"}, {"frequency_cm-1": 220, "symmetry": "E", "kinetic_energy_and_motion": "Ru 54%, Sn 46%"}, {"frequency_cm-1": 228, "symmetry": "B1", "kinetic_energy_and_motion": "Ru 97%"}, {"frequency_cm-1": 244, "symmetry": "B2", "kinetic_energy_and_motion": "Sn 59%, Ru 41%"}, {"frequency_cm-1": 260, "symmetry": "A1", "kinetic_energy_and_motion": "Ru 72%, Sn 28%"}, {"frequency_cm-1": 260, "symmetry": "E", "kinetic_energy_and_motion": "Ru 54%, Sn 46%"}], "optical_modes_by_where_symmetry_allows_them": {"Raman": "4A1 + 2B1", "Raman and infrared": "5B2 + 8E", "neither Raman nor infrared": "3A2"}}, "structure": {"cell": {"a": 6.865, "c": 9.802}, "sites": [["Y", "2a", 0, 0, 0], ["Ru", "8i", 0.1743, 0.1743, 0.4227], ["Sn", "4c", 0, 0.5, 0], ["Sn", "8i", 0.1743, 0.1743, 0.7063]], "relaxed_in": "r²SCAN", "starting_structure": "a calculated one from the Materials Project"}, "ground_state": {"method": "r²SCAN", "program": "dft", "energy_above_hull_meV_per_atom": 0, "magnetic_order": "none"}, "notes_on_the_results": {"notes": ["In r²SCAN the crystal has no gap, so any laser would be in resonance.", "A separate calculation of its harmonic spectrum, by frozen waves, found no imaginary mode at its own wavevectors."]}, "run_times": {"this_property": ["r²SCAN DFPT Γ-point phonons with their ground state (11 atoms, 7×7×7 k-mesh): 25 min on 16 vCPUs (AMD EPYC)."]}}